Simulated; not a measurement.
{"material": "FeB₄ on 3C-SiC(001)", "family": "contacts to silicon carbide", "design": {"semiconductor": "3C-SiC", "face": "(001)", "contact": "FeB4"}, "name": "FeB₄ on 3C-SiC(001)", "semiconductor": "3C-SiC", "semiconductor_face": "(001)", "contact": "FeB4", "contact_structure": "relaxed from COD 1512396", "contact_space_group": "Pnnm", "spin": "none, so any magnetic order is left out", "terminating_element": null, "segregated_element": null, "method": "Periodic cells of alternating semiconductor and contact, each with two interfaces and its own orientation of the contact, which takes the strain. The learned potential PET-MAD chose each cell's endings and arrangement. Our DFT code then relaxed all but the semiconductor's middle in r²SCAN (PAW, 480 eV). A barrier joins r²SCAN's Fermi level to the bulk's HSE06 band edges through the electrostatic potential in that middle, with spin–orbit coupling in the valence edge. It and the interface energy are means of the cell's two interfaces. The interface energy is against the bulk semiconductor and the strained contact, whose strain energy is the learned potential's, at the chemical potentials given, which are in the middle of any range that is left free, and against the pure element for any added atoms. That with no reservoir has each cell at the potentials that favour it least, of those that the two crystals allow. A relaxation has settled once its forces are under 0.12 eV/Å and the next step promises under 0.03 eV, or once they are under 0.35 eV/Å and two steps have gained under 0.03 eV.", "check_against_measurements": {"summary": "This method failed its comparison with measurements on such contacts. Against 8 published barriers of cleanly laid or reacted contacts on bare 6H-SiC, it was 0.39 eV off (root mean square), and 0.18 eV too high on average. Seven more, on oxygen-covered 3C-SiC, were 0.71 eV too low. Over all 15, the difference between two contacts was 0.51 eV off, which is worse than the 0.41 eV of predicting none, and had the right sign in only 12 of 23 pairs that differ by 0.2 eV or more. Most compounds, and interface energies, are unchecked. The calculated gaps are 0.11 to 0.14 eV under the measured ones in Hara's thesis (Kyoto University). So these values are this method's, and aren't known to be a real contact's.", "properties": {}}, "notes": ["with one cell, the barrier is that of the arrangement found, and another search could give a different one", "every interface is clean and at 0 K; the search lets the outer 3 to 4 Å of each crystal mix, which for a reactive metal can take up most or all of the contact, as that may be only 11 Å thick", "the search is short and can miss the lowest arrangement, and the barriers have no image lowering or band bending", "the k-mesh is shifted to leave out the zone's centre, so states at a band's very edge aren't sampled; a negative barrier means that the Fermi level lies in the band, and its size is rough", "VASP supplied the band edges' small steps from the k-mesh to the true extrema, and the spin–orbit shift"], "electron_barrier_eV": 0.76, "hole_barrier_eV": 1.46, "hse06_band_gap_eV": 2.22, "interface_energy_J_per_m2": 2.19, "interface_energy_with_no_reservoir_J_per_m2": 2.73, "values_are": "means over the cells", "cells_without_a_result": 0, "barrier_standard_error_eV": 0.27, "barrier_standard_error_is": "from the 0.27 eV by which such a contact's cells usually scatter", "chemical_potentials_against_the_elements_eV": {"Si": -0.36, "C": -0.36, "Fe": -0.23, "B": -0.06}, "cells": [{"contact_face": "(011)", "contact_strains_percent": [2.3, 1.8], "area_angstrom2": 56.9, "formula": "C54B80Fe26Si61", "electron_barrier_eV": 0.76, "hole_barrier_eV": 1.46, "interface_energy_J_per_m2": 2.19, "rough_electron_barriers_at_the_semiconductors_upper_and_lower_faces_from_the_field_in_its_middle_eV": [0.54, 0.99], "k_mesh": [4, 4, 1], "largest_force_eV_per_angstrom": 0.119, "relaxation_settled": true, "thickest_mixed_layer_angstrom": 0.2, "contact_atoms": 106, "contact_atoms_over_3.6_angstrom_from_the_semiconductors": 67, "structure_from_the_learned_potential": {"lattice_angstrom": [[6.157, 0.0, 0.0], [0.0, 9.236, 0.0], [2.031, -1.39, 35.477]], "species": ["Fe", "Fe", "Fe", "Fe", "B", "B", "B", "B", "B", "B", "B", "B", "B", "B", "B", "B", "B", "B", "B", "B", "Fe", "Fe", "Fe", "Fe", "Fe", "Si", "Si", "Si", "Si", "Si", "Si", "C", "C", "C", "C", "C", "C", "Si", "Si", "Si", "Si", "Si", "Si", "C", "C", "C", "C", "C", "C", "Si", "Si", "Si", "Si", "Si", "Si", "C", "C", "C", "C", "C", "C", "Si", "Si", "Si", "Si", "Si", "Si", "C", "C", "C", "C", "C", "C", "Si", "Si", "Si", "Si", "Si", "Si", "C", "C", "C", "C", "C", "C", "Si", "Si", "Si", "Si", "Si", "Si", "C", "C", "C", "C", "C", "C", "Si", "Si", "Si", "Si", "Si", "Si", "C", "C", "C", "C", "C", "C", "Si", "Si", "Si", "Si", "Si", "Si", "C", "C", "C", "C", "C", "C", "Si", "Si", "Si", "Si", "Si", "Si", "C", "C", "C", "C", "C", "C", "Si", "Si", "Si", "Si", "Si", "Si", "Fe", "Si", "Fe", "Fe", "Fe", "Fe", "B", "B", "B", "B", "B", "B", "B", "B", "B", "B", "B", "B", "B", "B", "B", "B", "Fe", "Fe", "Fe", "Fe", "B", "B", "B", "B", "B", "B", "B", "B", "B", "B", "B", "B", "B", "B", "B", "B", "Fe", "Fe", "Fe", "Fe", "B", "B", "B", "B", "B", "B", "B", "B", "B", "B", "B", "B", "B", "B", "B", "B", "Fe", "Fe", "Fe", "Fe", "B", "B", "B", "B", "B", "B", "B", "B", "B", "B", "B", "B", "B", "B", "B", "B"], "cartesian_positions_angstrom": [[1.319, 9.216, -14.302], [1.337, 4.608, -14.32], [4.409, 6.915, -14.309], [4.427, 2.264, -14.292], [2.93, 3.452, -13.571], [2.875, 8.182, -13.561], [5.932, 7.986, -13.508], [5.991, 3.3, -13.493], [3.04, 5.592, -13.524], [3.139, 0.69, -13.397], [0.035, 1.485, -13.397], [6.128, 6.152, -13.352], [4.357, 8.49, -12.729], [1.355, 3.03, -12.727], [1.259, 7.692, -12.686], [4.486, 3.677, -12.612], [1.517, 5.949, -12.569], [4.652, 1.023, -12.488], [1.514, 1.191, -12.482], [4.536, 5.578, -12.485], [0.116, 4.605, -12.078], [3.124, 7.046, -12.04], [3.119, 2.119, -12.028], [0.032, 9.201, -11.942], [2.777, 4.543, -11.952], [4.637, 7.75, -10.45], [1.597, 7.723, -10.432], [4.608, 4.624, -10.424], [4.595, 1.52, -10.39], [1.651, 1.519, -10.376], [1.438, 4.616, -10.211], [4.638, 6.181, -9.296], [4.645, 3.079, -9.28], [4.603, 9.241, -9.268], [1.595, 9.234, -9.264], [1.494, 6.207, -9.236], [1.498, 3.038, -9.212], [3.084, 6.182, -8.206], [0.013, 9.238, -8.194], [3.087, 3.07, -8.187], [6.131, 6.179, -8.164], [3.096, 9.233, -8.149], [6.136, 3.067, -8.148], [3.08, 4.627, -7.111], [6.149, 4.624, -7.08], [6.152, 1.524, -7.075], [6.151, 7.714, -7.078], [3.086, 1.543, -7.073], [3.085, 7.695, -7.072], [1.541, 4.622, -6.004], [4.612, 4.622, -5.996], [1.54, 7.698, -5.992], [1.54, 1.54, -5.991], [4.619, 7.7, -5.984], [4.618, 1.536, -5.982], [1.54, 3.083, -4.904], [1.54, 6.158, -4.903], [1.54, 0.001, -4.899], [4.617, 3.082, -4.9], [4.617, 6.158, -4.898], [4.616, 0.0, -4.892], [3.079, 0.0, -3.81], [3.079, 3.079, -3.81], [3.079, 6.157, -3.81], [6.157, 0.0, -3.81], [6.157, 3.079, -3.81], [6.157, 6.157, -3.81], [3.079, 1.539, -2.721], [3.079, 4.618, -2.721], [3.079, 7.696, -2.721], [6.157, 1.539, -2.721], [6.157, 4.618, -2.721], [6.157, 7.696, -2.721], [4.618, 7.696, -1.633], [4.618, 1.539, -1.633], [4.618, 4.618, -1.633], [1.539, 7.696, -1.633], [1.539, 1.539, -1.633], [1.539, 4.618, -1.633], [4.618, 0.0, -0.544], [4.618, 3.079, -0.544], [4.618, 6.157, -0.544], [1.539, 0.0, -0.544], [1.539, 3.079, -0.544], [1.539, 6.157, -0.544], [0.0, 6.157, 0.544], [0.0, 0.0, 0.544], [0.0, 3.079, 0.544], [3.079, 6.157, 0.544], [3.079, 0.0, 0.544], [3.079, 3.079, 0.544], [0.0, 7.696, 1.633], [0.0, 1.539, 1.633], [0.0, 4.618, 1.633], [3.079, 7.696, 1.633], [3.079, 1.539, 1.633], [3.079, 4.618, 1.633], [1.539, 4.618, 2.721], [1.539, 7.696, 2.721], [1.539, 1.539, 2.721], [4.618, 4.618, 2.721], [4.618, 7.696, 2.721], [4.618, 1.539, 2.721], [1.539, 6.157, 3.81], [1.539, 0.0, 3.81], [1.539, 3.079, 3.81], [4.618, 6.157, 3.81], [4.618, 0.0, 3.81], [4.618, 3.079, 3.81], [3.081, 3.077, 4.907], [3.078, 6.144, 4.902], [3.077, 0.008, 4.893], [6.157, 3.081, 4.902], [6.157, 6.147, 4.9], [6.16, 0.005, 4.887], [3.062, 7.693, 5.949], [6.156, 7.696, 5.953], [6.162, 1.549, 5.984], [3.086, 1.553, 6.004], [-0.002, 4.607, 6.026], [3.087, 4.598, 6.034], [4.603, 7.722, 7.01], [1.532, 7.705, 7.035], [1.532, 1.52, 7.081], [4.643, 1.528, 7.091], [1.541, 4.598, 7.113], [4.628, 4.616, 7.149], [1.516, 9.215, 8.119], [4.606, 6.231, 8.125], [4.597, 9.217, 8.117], [1.519, 6.177, 8.158], [1.542, 3.035, 8.243], [4.683, 3.056, 8.286], [6.131, 6.564, 9.225], [6.127, 9.011, 9.234], [3.057, 6.565, 9.209], [3.097, 2.552, 9.255], [3.045, 0.04, 9.255], [0.076, 2.761, 9.448], [1.826, 4.679, 9.726], [4.147, 4.655, 10.185], [2.992, 7.816, 11.074], [6.084, 1.05, 11.102], [5.992, 5.437, 11.165], [3.01, 3.191, 11.364], [1.549, 6.505, 11.327], [4.561, 6.76, 11.545], [1.494, 1.994, 11.589], [4.568, 2.112, 11.634], [4.896, 8.566, 11.754], [1.772, 4.77, 11.825], [1.827, 0.204, 11.794], [4.852, 3.888, 12.052], [6.115, 7.083, 12.403], [2.997, 6.266, 12.487], [3.018, 1.59, 12.526], [6.09, 2.504, 12.556], [0.244, 8.883, 12.523], [3.319, 9.077, 12.584], [0.216, 4.255, 12.705], [3.239, 4.52, 12.759], [1.78, 7.824, 13.341], [4.876, 0.883, 13.384], [4.855, 5.551, 13.424], [1.752, 3.196, 13.498], [3.205, 6.71, 14.221], [3.226, 2.055, 14.261], [0.153, 6.676, 14.198], [0.135, 1.996, 14.258], [3.493, 8.565, 14.369], [3.476, 3.941, 14.459], [0.414, 0.133, 14.366], [0.41, 4.801, 14.425], [1.596, 6.258, 15.029], [1.611, 1.614, 15.045], [4.678, 7.099, 15.018], [4.679, 2.472, 15.049], [1.875, 8.985, 15.152], [1.868, 4.4, 15.221], [4.953, 8.952, 15.172], [4.955, 4.351, 15.205], [3.325, 0.887, 15.989], [3.335, 5.526, 15.993], [0.253, 7.825, 15.976], [0.261, 3.201, 15.992], [1.702, 6.7, 16.797], [1.709, 2.063, 16.81], [4.785, 6.656, 16.794], [4.781, 2.015, 16.806], [1.973, 8.563, 16.948], [1.969, 3.944, 16.974], [5.052, 0.151, 16.95], [5.048, 4.785, 16.967], [0.088, 6.256, 17.604], [0.092, 1.631, 17.612], [3.164, 7.089, 17.604], [3.167, 2.466, 17.613], [0.359, 9.004, 17.757], [0.356, 4.391, 17.766], [3.435, 8.949, 17.761], [3.432, 4.338, 17.761], [1.811, 0.895, 18.584], [1.804, 5.516, 18.586], [4.894, 7.825, 18.566], [4.897, 3.201, 18.568], [0.185, 6.692, 19.378], [0.196, 2.066, 19.387], [3.252, 6.673, 19.378], [3.267, 2.03, 19.381], [0.457, 8.555, 19.528], [0.455, 3.936, 19.53], [3.541, 0.156, 19.537], [3.514, 4.795, 19.513], [4.722, 6.284, 20.148], [4.744, 1.64, 20.174], [1.646, 7.083, 20.183], [1.652, 2.449, 20.187], [5.0, 8.993, 20.329], [4.987, 4.421, 20.265], [1.92, 8.938, 20.331], [1.909, 4.334, 20.34]]}, "structure_relaxed_in_r2scan": {"lattice_angstrom": [[6.157, 0.0, 0.0], [0.0, 9.236, 0.0], [1.937, -1.5, 35.542]], "species": ["Fe", "Fe", "Fe", "Fe", "B", "B", "B", "B", "B", "B", "B", "B", "B", "B", "B", "B", "B", "B", "B", "B", "Fe", "Fe", "Fe", "Fe", "Fe", "Si", "Si", "Si", "Si", "Si", "Si", "C", "C", "C", "C", "C", "C", "Si", "Si", "Si", "Si", "Si", "Si", "C", "C", "C", "C", "C", "C", "Si", "Si", "Si", "Si", "Si", "Si", "C", "C", "C", "C", "C", "C", "Si", "Si", "Si", "Si", "Si", "Si", "C", "C", "C", "C", "C", "C", "Si", "Si", "Si", "Si", "Si", "Si", "C", "C", "C", "C", "C", "C", "Si", "Si", "Si", "Si", "Si", "Si", "C", "C", "C", "C", "C", "C", "Si", "Si", "Si", "Si", "Si", "Si", "C", "C", "C", "C", "C", "C", "Si", "Si", "Si", "Si", "Si", "Si", "C", "C", "C", "C", "C", "C", "Si", "Si", "Si", "Si", "Si", "Si", "C", "C", "C", "C", "C", "C", "Si", "Si", "Si", "Si", "Si", "Si", "Fe", "Si", "Fe", "Fe", "Fe", "Fe", "B", "B", "B", "B", "B", "B", "B", "B", "B", "B", "B", "B", "B", "B", "B", "B", "Fe", "Fe", "Fe", "Fe", "B", "B", "B", "B", "B", "B", "B", "B", "B", "B", "B", "B", "B", "B", "B", "B", "Fe", "Fe", "Fe", "Fe", "B", "B", "B", "B", "B", "B", "B", "B", "B", "B", "B", "B", "B", "B", "B", "B", "Fe", "Fe", "Fe", "Fe", "B", "B", "B", "B", "B", "B", "B", "B", "B", "B", "B", "B", "B", "B", "B", "B"], "cartesian_positions_angstrom": [[1.336, 9.332, -14.34], [1.339, 4.715, -14.397], [4.433, 7.011, -14.361], [4.433, 2.34, -14.351], [2.94, 3.601, -13.562], [2.898, 8.296, -13.562], [5.96, 8.062, -13.517], [6.002, 3.39, -13.516], [3.045, 5.622, -13.518], [3.179, 0.784, -13.416], [0.081, 1.615, -13.423], [6.149, 6.283, -13.318], [4.358, 8.611, -12.721], [1.357, 3.112, -12.723], [1.276, 7.786, -12.639], [4.532, 3.757, -12.563], [1.553, 6.022, -12.537], [4.671, 1.142, -12.498], [1.56, 1.289, -12.489], [4.576, 5.688, -12.409], [0.149, 4.698, -12.124], [3.145, 7.11, -12.099], [3.141, 2.217, -12.069], [0.052, 9.353, -12.024], [2.88, 4.629, -11.906], [4.552, 7.72, -10.432], [1.6, 7.732, -10.425], [4.651, 4.636, -10.396], [4.606, 1.535, -10.388], [1.627, 1.528, -10.384], [1.452, 4.624, -10.251], [4.646, 6.193, -9.274], [4.659, 3.077, -9.277], [4.595, 9.239, -9.282], [1.595, 9.24, -9.274], [1.492, 6.212, -9.246], [1.496, 3.048, -9.233], [3.079, 6.184, -8.2], [0.008, 9.239, -8.199], [3.085, 3.069, -8.198], [6.142, 6.187, -8.154], [3.093, 9.236, -8.145], [6.148, 3.067, -8.143], [3.08, 4.626, -7.114], [6.154, 4.627, -7.078], [6.154, 1.526, -7.074], [6.154, 7.721, -7.075], [3.086, 1.548, -7.077], [3.084, 7.698, -7.071], [1.54, 4.622, -6.002], [4.615, 4.623, -5.998], [1.54, 7.702, -5.99], [1.542, 1.538, -5.991], [4.62, 7.704, -5.985], [4.619, 1.534, -5.984], [1.54, 3.083, -4.904], [1.54, 6.159, -4.903], [1.541, 0.002, -4.897], [4.617, 3.083, -4.903], [4.617, 6.161, -4.9], [4.615, 0.001, -4.89], [3.079, 0.0, -3.81], [3.079, 3.079, -3.81], [3.079, 6.157, -3.81], [6.157, 0.0, -3.81], [6.157, 3.079, -3.81], [6.157, 6.157, -3.81], [3.079, 1.539, -2.721], [3.079, 4.618, -2.721], [3.079, 7.696, -2.721], [6.157, 1.539, -2.721], [6.157, 4.618, -2.721], [6.157, 7.696, -2.721], [4.618, 7.696, -1.633], [4.618, 1.539, -1.633], [4.618, 4.618, -1.633], [1.539, 7.696, -1.633], [1.539, 1.539, -1.633], [1.539, 4.618, -1.633], [4.618, 0.0, -0.544], [4.618, 3.079, -0.544], [4.618, 6.157, -0.544], [1.539, 0.0, -0.544], [1.539, 3.079, -0.544], [1.539, 6.157, -0.544], [0.0, 6.157, 0.544], [0.0, 0.0, 0.544], [0.0, 3.079, 0.544], [3.079, 6.157, 0.544], [3.079, 0.0, 0.544], [3.079, 3.079, 0.544], [0.0, 7.696, 1.633], [0.0, 1.539, 1.633], [0.0, 4.618, 1.633], [3.079, 7.696, 1.633], [3.079, 1.539, 1.633], [3.079, 4.618, 1.633], [1.539, 4.618, 2.721], [1.539, 7.696, 2.721], [1.539, 1.539, 2.721], [4.618, 4.618, 2.721], [4.618, 7.696, 2.721], [4.618, 1.539, 2.721], [1.539, 6.157, 3.81], [1.539, 0.0, 3.81], [1.539, 3.079, 3.81], [4.618, 6.157, 3.81], [4.618, 0.0, 3.81], [4.618, 3.079, 3.81], [3.081, 3.077, 4.907], [3.078, 6.145, 4.901], [3.079, 0.01, 4.895], [6.156, 3.082, 4.903], [6.158, 6.148, 4.9], [6.158, 0.004, 4.892], [3.066, 7.695, 5.947], [6.158, 7.693, 5.953], [6.155, 1.554, 5.992], [3.087, 1.557, 6.013], [0.003, 4.606, 6.026], [3.087, 4.597, 6.03], [4.605, 7.73, 7.008], [1.538, 7.695, 7.038], [1.527, 1.508, 7.084], [4.639, 1.531, 7.107], [1.547, 4.592, 7.118], [4.628, 4.636, 7.129], [1.511, 9.2, 8.115], [4.606, 6.239, 8.121], [4.601, 9.22, 8.123], [1.528, 6.165, 8.163], [1.55, 3.018, 8.242], [4.67, 3.103, 8.349], [6.128, 6.571, 9.224], [6.122, 8.995, 9.241], [3.058, 6.504, 9.255], [3.056, 2.464, 9.3], [3.041, 0.034, 9.244], [0.119, 2.755, 9.482], [1.83, 4.651, 9.764], [4.239, 4.499, 10.01], [3.04, 7.803, 11.116], [6.146, 1.019, 11.162], [6.004, 5.414, 11.168], [3.077, 3.165, 11.378], [1.646, 6.383, 11.168], [4.625, 6.777, 11.506], [1.562, 1.974, 11.598], [4.608, 2.074, 11.634], [4.918, 8.594, 11.684], [1.793, 4.734, 11.785], [1.853, 0.187, 11.77], [4.884, 3.875, 12.001], [6.166, 7.048, 12.382], [3.024, 6.267, 12.465], [3.045, 1.577, 12.537], [6.132, 2.467, 12.563], [0.254, 8.831, 12.532], [3.325, 9.066, 12.601], [0.239, 4.228, 12.694], [3.248, 4.518, 12.731], [1.781, 7.82, 13.411], [4.881, 0.866, 13.425], [4.858, 5.531, 13.439], [1.759, 3.171, 13.537], [3.213, 6.695, 14.212], [3.223, 2.055, 14.268], [0.158, 6.644, 14.186], [0.144, 1.978, 14.281], [3.481, 8.587, 14.368], [3.457, 3.972, 14.439], [0.391, 0.076, 14.357], [0.385, 4.745, 14.414], [1.604, 6.283, 15.034], [1.617, 1.652, 15.075], [4.683, 7.048, 15.023], [4.691, 2.421, 15.064], [1.855, 8.992, 15.159], [1.841, 4.387, 15.218], [4.93, 8.926, 15.175], [4.931, 4.331, 15.202], [3.299, 0.88, 16.046], [3.3, 5.52, 16.045], [0.228, 7.808, 16.02], [0.215, 3.189, 16.062], [1.682, 6.703, 16.824], [1.682, 2.074, 16.848], [4.766, 6.626, 16.82], [4.759, 1.996, 16.845], [1.916, 8.593, 16.959], [1.906, 3.979, 16.988], [4.995, 0.098, 16.963], [4.993, 4.732, 16.982], [0.065, 6.286, 17.648], [0.071, 1.666, 17.666], [3.146, 7.034, 17.647], [3.149, 2.411, 17.664], [0.301, 9.005, 17.779], [0.299, 4.391, 17.805], [3.377, 8.922, 17.786], [3.376, 4.316, 17.794], [1.76, 0.864, 18.587], [1.763, 5.513, 18.579], [4.841, 7.822, 18.584], [4.838, 3.203, 18.587], [0.137, 6.696, 19.434], [0.136, 2.065, 19.453], [3.202, 6.643, 19.441], [3.211, 2.007, 19.446], [0.382, 8.58, 19.568], [0.371, 3.965, 19.582], [3.457, 0.111, 19.576], [3.426, 4.742, 19.569], [4.67, 6.304, 20.228], [4.684, 1.659, 20.256], [1.593, 7.036, 20.247], [1.598, 2.411, 20.251], [4.921, 8.992, 20.378], [4.908, 4.422, 20.344], [1.843, 8.927, 20.375], [1.827, 4.328, 20.405]]}}], "notes_on_the_results": {"notes": ["the search could add or remove atoms at the chemical potentials given, as if from a reservoir, and the interface energy includes what that gained; had the two crystals been their only source, with pure elements left over, the same cells would give 2.73 J/m², or less if those elements reacted in turn"]}, "run_times": ["structure search with the learned potential PET-MAD, 3 runs (213 to 354 atoms): 1,173 to 2,012 s each on 16 vCPUs (AMD EPYC).", "r²SCAN relaxation in our DFT code (221 atoms): 197 s on 16 vCPUs (AMD EPYC).", "r²SCAN single point in our DFT code (221 atoms): 1,221 s on 16 vCPUs (AMD EPYC)."]}